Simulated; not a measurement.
{"series": "Core levels after adsorption of EtSH on metals with adsorbed O", "what_changes": "the metal, with its usual cover of O", "about": "These values are gathered from the members' own records, and the series may have further members that aren't given here. A pair of members is compared in the methods that have both. The methods disagree on it if two put it in opposite orders, each by more than any stated margin, and it's otherwise too close to tell if one is within that margin. Signs are counted likewise. A percentage is null where the mean size is within the margin. Agreement between methods doesn't show that they're right.", "quantities": [{"quantity": "S 2p3/2 binding energy from the Fermi level, in eV", "methods_and_checks": ["Plane-wave PAW DFT in VASP 6.6.1, as the difference of total energies with and without a core hole, corrected on a surface for the hole's periodic images. Each functional takes the same structure, which r²SCAN+rVV10 in our DFT code relaxed, mostly from a learned potential's proposal. Each element's binding energies are tied to one measured line, so the functionals' agreement on their size shows little, and it's their changes between members that test them. The runs have a frozen core, and on our test molecules r²SCAN's 2p shifts of Al, Si, P and S were on average 6 to 7% larger than all-electron PySCF's, by up to 0.6 eV, and some metals' were off by as large a share or more. A small shift whose initial- and final-state parts nearly cancel can be off by a larger one. A member with unlike atoms of an element gives the sort that its note names. Unless the quantity names an element, that atom can be of another element from one member to the next, as the one that binds comes first. Outside metals each face has its own zero, its vacuum level, so a change of binding energy between faces includes that of their potentials, and spectra wouldn't show it as it stands. Members can differ in their site and coverage, and their own records have the known errors."], "members": [{"member": "Mo(110), with half a layer of O in threefold hollows (2×1)", "note": "2p3/2 of S in EtSH, bonded to H and C, and to 2 Mo of the surface; its sort is unchecked against measurements", "r²SCAN": 163.88, "RPBE": 163.87, "PBEsol": 163.89}, {"member": "Ru(0001), with a quarter layer of O in hcp hollows (2×2)", "note": "2p3/2 of S in EtSH, bonded to H and C, and to Ru of the surface; its sort is unchecked against measurements", "r²SCAN": 163.28, "RPBE": 163.3, "PBEsol": 163.27}, {"member": "Ir(111), with a quarter layer of O in fcc hollows (2×2)", "note": "2p3/2 of S in EtSH, bonded to H and C, and to Ir of the surface; its sort is unchecked against measurements", "r²SCAN": 163.48, "RPBE": 163.52, "PBEsol": 163.47}], "agreement": {"margin": 0.1, "all methods": {"on_each_member's_sign": {"agree": 3, "disagree": 0}, "on_each_pair's_order": {"agree": 3, "disagree": 0}}, "RPBE against r²SCAN": {"on_each_member's_sign": {"agree": 3, "disagree": 0}, "on_each_pair's_order": {"agree": 3, "disagree": 0}, "mean_difference": 0.0167, "mean_absolute_difference_as_percent_of_the_mean_size": 0.0, "mean_absolute_difference_in_changes_between_members_as_percent_of_their_mean_size": 8.3}, "PBEsol against r²SCAN": {"on_each_member's_sign": {"agree": 3, "disagree": 0}, "on_each_pair's_order": {"agree": 3, "disagree": 0}, "mean_difference": -0.00333, "mean_absolute_difference_as_percent_of_the_mean_size": 0.0, "mean_absolute_difference_in_changes_between_members_as_percent_of_their_mean_size": 3.3}}}, {"quantity": "shift from free EtSH's S bonded to H and C, in eV", "methods_and_checks": ["Plane-wave PAW DFT in VASP 6.6.1, as the difference of total energies with and without a core hole, corrected on a surface for the hole's periodic images. Each functional takes the same structure, which r²SCAN+rVV10 in our DFT code relaxed, mostly from a learned potential's proposal. Each element's binding energies are tied to one measured line, so the functionals' agreement on their size shows little, and it's their changes between members that test them. The runs have a frozen core, and on our test molecules r²SCAN's 2p shifts of Al, Si, P and S were on average 6 to 7% larger than all-electron PySCF's, by up to 0.6 eV, and some metals' were off by as large a share or more. A small shift whose initial- and final-state parts nearly cancel can be off by a larger one. A member with unlike atoms of an element gives the sort that its note names. Unless the quantity names an element, that atom can be of another element from one member to the next, as the one that binds comes first. Outside metals each face has its own zero, its vacuum level, so a change of binding energy between faces includes that of their potentials, and spectra wouldn't show it as it stands. Members can differ in their site and coverage, and their own records have the known errors."], "members": [{"member": "Mo(110), with half a layer of O in threefold hollows (2×1)", "note": "2p3/2 of S in EtSH, bonded to H and C, and to 2 Mo of the surface; counted from free EtSH's S bonded to H and C; its sort is unchecked against measurements", "r²SCAN": -0.2, "RPBE": -0.39, "PBEsol": -0.18}, {"member": "Ru(0001), with a quarter layer of O in hcp hollows (2×2)", "note": "2p3/2 of S in EtSH, bonded to H and C, and to Ru of the surface; counted from free EtSH's S bonded to H and C; its sort is unchecked against measurements", "r²SCAN": -0.69, "RPBE": -0.84, "PBEsol": -0.64}, {"member": "Ir(111), with a quarter layer of O in fcc hollows (2×2)", "note": "2p3/2 of S in EtSH, bonded to H and C, and to Ir of the surface; counted from free EtSH's S bonded to H and C; its sort is unchecked against measurements", "r²SCAN": 0.02, "RPBE": -0.17, "PBEsol": -0.01}], "agreement": {"margin": 0.1, "all methods": {"on_each_member's_sign": {"agree": 2, "disagree": 0, "too_close_to_tell": 1}, "on_each_pair's_order": {"agree": 3, "disagree": 0}}, "RPBE against r²SCAN": {"on_each_member's_sign": {"agree": 2, "disagree": 0, "too_close_to_tell": 1}, "on_each_pair's_order": {"agree": 3, "disagree": 0}, "mean_difference": -0.177, "mean_absolute_difference_as_percent_of_the_mean_size": 58.2, "mean_absolute_difference_in_changes_between_members_as_percent_of_their_mean_size": 5.6}, "PBEsol against r²SCAN": {"on_each_member's_sign": {"agree": 2, "disagree": 0, "too_close_to_tell": 1}, "on_each_pair's_order": {"agree": 3, "disagree": 0}, "mean_difference": 0.0133, "mean_absolute_difference_as_percent_of_the_mean_size": 11.0, "mean_absolute_difference_in_changes_between_members_as_percent_of_their_mean_size": 11.3}}}, {"quantity": "C 1s binding energy from the Fermi level, in eV", "methods_and_checks": ["Plane-wave PAW DFT in VASP 6.6.1, as the difference of total energies with and without a core hole, corrected on a surface for the hole's periodic images. Each functional takes the same structure, which r²SCAN+rVV10 in our DFT code relaxed, mostly from a learned potential's proposal. Each element's binding energies are tied to one measured line, so the functionals' agreement on their size shows little, and it's their changes between members that test them. The runs have a frozen core, and on our test molecules r²SCAN's 2p shifts of Al, Si, P and S were on average 6 to 7% larger than all-electron PySCF's, by up to 0.6 eV, and some metals' were off by as large a share or more. A small shift whose initial- and final-state parts nearly cancel can be off by a larger one. A member with unlike atoms of an element gives the sort that its note names. Unless the quantity names an element, that atom can be of another element from one member to the next, as the one that binds comes first. Outside metals each face has its own zero, its vacuum level, so a change of binding energy between faces includes that of their potentials, and spectra wouldn't show it as it stands. Members can differ in their site and coverage, and their own records have the known errors."], "members": [{"member": "Mo(110), with half a layer of O in threefold hollows (2×1)", "note": "1s of C in EtSH, bonded to 2 H, C and S; its sort is unchecked against measurements", "r²SCAN": 285.45, "RPBE": 285.43, "PBEsol": 285.43}, {"member": "Ru(0001), with a quarter layer of O in hcp hollows (2×2)", "note": "1s of C in EtSH, bonded to 2 H, C and S; its sort is unchecked against measurements", "r²SCAN": 284.9, "RPBE": 284.91, "PBEsol": 284.88}, {"member": "Ir(111), with a quarter layer of O in fcc hollows (2×2)", "note": "1s of C in EtSH, bonded to 2 H, C and S; its sort is unchecked against measurements", "r²SCAN": 284.8, "RPBE": 284.84, "PBEsol": 284.81}], "agreement": {"margin": 0.1, "all methods": {"on_each_member's_sign": {"agree": 3, "disagree": 0}, "on_each_pair's_order": {"agree": 2, "disagree": 0, "too_close_to_tell": 1}}, "RPBE against r²SCAN": {"on_each_member's_sign": {"agree": 3, "disagree": 0}, "on_each_pair's_order": {"agree": 2, "disagree": 0, "too_close_to_tell": 1}, "mean_difference": 0.01, "mean_absolute_difference_as_percent_of_the_mean_size": 0.0, "mean_absolute_difference_in_changes_between_members_as_percent_of_their_mean_size": 9.2}, "PBEsol against r²SCAN": {"on_each_member's_sign": {"agree": 3, "disagree": 0}, "on_each_pair's_order": {"agree": 2, "disagree": 0, "too_close_to_tell": 1}, "mean_difference": -0.01, "mean_absolute_difference_as_percent_of_the_mean_size": 0.0, "mean_absolute_difference_in_changes_between_members_as_percent_of_their_mean_size": 4.6}}}, {"quantity": "shift from free EtSH's C bonded to 2 H, C and S, in eV", "methods_and_checks": ["Plane-wave PAW DFT in VASP 6.6.1, as the difference of total energies with and without a core hole, corrected on a surface for the hole's periodic images. Each functional takes the same structure, which r²SCAN+rVV10 in our DFT code relaxed, mostly from a learned potential's proposal. Each element's binding energies are tied to one measured line, so the functionals' agreement on their size shows little, and it's their changes between members that test them. The runs have a frozen core, and on our test molecules r²SCAN's 2p shifts of Al, Si, P and S were on average 6 to 7% larger than all-electron PySCF's, by up to 0.6 eV, and some metals' were off by as large a share or more. A small shift whose initial- and final-state parts nearly cancel can be off by a larger one. A member with unlike atoms of an element gives the sort that its note names. Unless the quantity names an element, that atom can be of another element from one member to the next, as the one that binds comes first. Outside metals each face has its own zero, its vacuum level, so a change of binding energy between faces includes that of their potentials, and spectra wouldn't show it as it stands. Members can differ in their site and coverage, and their own records have the known errors."], "members": [{"member": "Mo(110), with half a layer of O in threefold hollows (2×1)", "note": "1s of C in EtSH, bonded to 2 H, C and S; counted from free EtSH's C bonded to 2 H, C and S; its sort is unchecked against measurements", "r²SCAN": -1.0, "RPBE": -1.14, "PBEsol": -0.99}, {"member": "Ru(0001), with a quarter layer of O in hcp hollows (2×2)", "note": "1s of C in EtSH, bonded to 2 H, C and S; counted from free EtSH's C bonded to 2 H, C and S; its sort is unchecked against measurements", "r²SCAN": -1.43, "RPBE": -1.54, "PBEsol": -1.4}, {"member": "Ir(111), with a quarter layer of O in fcc hollows (2×2)", "note": "1s of C in EtSH, bonded to 2 H, C and S; counted from free EtSH's C bonded to 2 H, C and S; its sort is unchecked against measurements", "r²SCAN": -1.03, "RPBE": -1.16, "PBEsol": -1.04}], "agreement": {"margin": 0.1, "all methods": {"on_each_member's_sign": {"agree": 3, "disagree": 0}, "on_each_pair's_order": {"agree": 2, "disagree": 0, "too_close_to_tell": 1}}, "RPBE against r²SCAN": {"on_each_member's_sign": {"agree": 3, "disagree": 0}, "on_each_pair's_order": {"agree": 2, "disagree": 0, "too_close_to_tell": 1}, "mean_difference": -0.127, "mean_absolute_difference_as_percent_of_the_mean_size": 11.0, "mean_absolute_difference_in_changes_between_members_as_percent_of_their_mean_size": 7.0}, "PBEsol against r²SCAN": {"on_each_member's_sign": {"agree": 3, "disagree": 0}, "on_each_pair's_order": {"agree": 2, "disagree": 0, "too_close_to_tell": 1}, "mean_difference": 0.01, "mean_absolute_difference_as_percent_of_the_mean_size": 1.4, "mean_absolute_difference_in_changes_between_members_as_percent_of_their_mean_size": 9.3}}}, {"quantity": "shift from free EtSH's C bonded to 3 H and C, in eV", "methods_and_checks": ["Plane-wave PAW DFT in VASP 6.6.1, as the difference of total energies with and without a core hole, corrected on a surface for the hole's periodic images. Each functional takes the same structure, which r²SCAN+rVV10 in our DFT code relaxed, mostly from a learned potential's proposal. Each element's binding energies are tied to one measured line, so the functionals' agreement on their size shows little, and it's their changes between members that test them. The runs have a frozen core, and on our test molecules r²SCAN's 2p shifts of Al, Si, P and S were on average 6 to 7% larger than all-electron PySCF's, by up to 0.6 eV, and some metals' were off by as large a share or more. A small shift whose initial- and final-state parts nearly cancel can be off by a larger one. A member with unlike atoms of an element gives the sort that its note names. Unless the quantity names an element, that atom can be of another element from one member to the next, as the one that binds comes first. Outside metals each face has its own zero, its vacuum level, so a change of binding energy between faces includes that of their potentials, and spectra wouldn't show it as it stands. Members can differ in their site and coverage, and their own records have the known errors."], "members": [{"member": "Mo(110), with half a layer of O in threefold hollows (2×1)", "note": "1s of C in EtSH, bonded to 3 H and C; counted from free EtSH's C bonded to 3 H and C; its own record has a doubt; its sort is unchecked against measurements. With a hole in every cell the work function is under 2 eV, so the species probably draws too many electrons.", "r²SCAN": -0.4, "RPBE": -0.5, "PBEsol": -0.42}, {"member": "Ru(0001), with a quarter layer of O in hcp hollows (2×2)", "note": "1s of C in EtSH, bonded to 3 H and C; counted from free EtSH's C bonded to 3 H and C; its sort is unchecked against measurements", "r²SCAN": -0.95, "RPBE": -1.04, "PBEsol": -0.95}, {"member": "Ir(111), with a quarter layer of O in fcc hollows (2×2)", "note": "1s of C in EtSH, bonded to 3 H and C; counted from free EtSH's C bonded to 3 H and C; its own record has a doubt; its sort is unchecked against measurements. With a hole in every cell the work function is under 2 eV, so the species probably draws too many electrons.", "r²SCAN": -0.01, "RPBE": -0.06, "PBEsol": -0.02}], "agreement": {"margin": 0.1, "all methods": {"on_each_member's_sign": {"agree": 2, "disagree": 0, "too_close_to_tell": 1}, "on_each_pair's_order": {"agree": 3, "disagree": 0}}, "RPBE against r²SCAN": {"on_each_member's_sign": {"agree": 2, "disagree": 0, "too_close_to_tell": 1}, "on_each_pair's_order": {"agree": 3, "disagree": 0}, "mean_difference": -0.08, "mean_absolute_difference_as_percent_of_the_mean_size": 17.6, "mean_absolute_difference_in_changes_between_members_as_percent_of_their_mean_size": 5.3}, "PBEsol against r²SCAN": {"on_each_member's_sign": {"agree": 2, "disagree": 0, "too_close_to_tell": 1}, "on_each_pair's_order": {"agree": 3, "disagree": 0}, "mean_difference": -0.01, "mean_absolute_difference_as_percent_of_the_mean_size": 2.2, "mean_absolute_difference_in_changes_between_members_as_percent_of_their_mean_size": 2.1}}}, {"quantity": "shift from the substrate's own line, of a surface atom that the species has changed, in eV", "methods_and_checks": ["Plane-wave PAW DFT in VASP 6.6.1, as the difference of total energies with and without a core hole, corrected on a surface for the hole's periodic images. Each functional takes the same structure, which r²SCAN+rVV10 in our DFT code relaxed, mostly from a learned potential's proposal. Each element's binding energies are tied to one measured line, so the functionals' agreement on their size shows little, and it's their changes between members that test them. The runs have a frozen core, and on our test molecules r²SCAN's 2p shifts of Al, Si, P and S were on average 6 to 7% larger than all-electron PySCF's, by up to 0.6 eV, and some metals' were off by as large a share or more. A small shift whose initial- and final-state parts nearly cancel can be off by a larger one. A member with unlike atoms of an element gives the sort that its note names. Unless the quantity names an element, that atom can be of another element from one member to the next, as the one that binds comes first. Outside metals each face has its own zero, its vacuum level, so a change of binding energy between faces includes that of their potentials, and spectra wouldn't show it as it stands. Members can differ in their site and coverage, and their own records have the known errors."], "members": [{"member": "Mo(110), with half a layer of O in threefold hollows (2×1)", "note": "3d5/2 of surface Mo bonded to O and 10 Mo, and to S of the species; its sort is unchecked against measurements", "r²SCAN": 0.24, "RPBE": 0.19, "PBEsol": 0.19}, {"member": "Ru(0001), with a quarter layer of O in hcp hollows (2×2)", "note": "3d5/2 of surface Ru bonded to 9 Ru, and to S of the species; its sort is unchecked against measurements", "r²SCAN": -0.35, "RPBE": -0.32, "PBEsol": -0.3}, {"member": "Ir(111), with a quarter layer of O in fcc hollows (2×2)", "note": "4f7/2 of surface Ir bonded to 9 Ir, and to S of the species; its sort is unchecked against measurements", "r²SCAN": -0.29, "RPBE": -0.29, "PBEsol": -0.29}], "agreement": {"margin": 0.1, "all methods": {"on_each_member's_sign": {"agree": 3, "disagree": 0}, "on_each_pair's_order": {"agree": 2, "disagree": 0, "too_close_to_tell": 1}}, "RPBE against r²SCAN": {"on_each_member's_sign": {"agree": 3, "disagree": 0}, "on_each_pair's_order": {"agree": 2, "disagree": 0, "too_close_to_tell": 1}, "mean_difference": -0.00667, "mean_absolute_difference_as_percent_of_the_mean_size": 9.1, "mean_absolute_difference_in_changes_between_members_as_percent_of_their_mean_size": 13.6}, "PBEsol against r²SCAN": {"on_each_member's_sign": {"agree": 3, "disagree": 0}, "on_each_pair's_order": {"agree": 2, "disagree": 0, "too_close_to_tell": 1}, "mean_difference": 0.0, "mean_absolute_difference_as_percent_of_the_mean_size": 11.4, "mean_absolute_difference_in_changes_between_members_as_percent_of_their_mean_size": 16.9}}}]}